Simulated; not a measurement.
{"formula": "Ba6AsN2Br3", "space_group": "C2/m", "property": "band gap", "method": {"name": "HSE06, without phonons or spin–orbit coupling, but for the values that name the coupling", "program": "dft", "known_error": "In our tests on 150 semiconductors to which it gave 1 to 4 eV, HSE06 missed the measured gap by 0.3 eV on average, and was up to about 1 eV too narrow in ionic ones."}, "notes": ["Coordinates of k are in the reciprocal axes of the conventional cell."], "structure": {"cell": {"a": 7.443, "b": 12.927, "c": 8.292, "beta": 107.82}, "sites": [["Ba", "4i", 0.3068, 0, 0.8073], ["Ba", "8j", 0.2514, 0.1864, 0.1949], ["As", "2a", 0, 0, 0], ["N", "4g", 0, 0.3316, 0], ["Br", "2d", 0, 0.5, 0.5], ["Br", "4h", 0, 0.156, 0.5]], "relaxed_in": "r²SCAN+rVV10", "starting_structure": "a calculated one from the Alexandria database"}, "values": {"band_gap_eV": 2.02, "gap_type": "direct", "valence_top_at": "zone-boundary point k = (0.5, 0.5, −0.5)", "conduction_bottom_at": "zone-boundary point k = (0.5, 0.5, −0.5)", "least_direct_gap_eV": 2.02, "band_gap_with_spin_orbit_eV": 2.01}, "ground_state": {"method": "r²SCAN+rVV10", "program": "dft", "energy_above_hull_meV_per_atom": 28, "band_gap_eV": 1.41, "magnetic_order": "none"}, "notes_on_the_results": {"notes": ["The gap with spin–orbit coupling is HSE06's, less the 0.01 eV that the coupling takes from the gap in r²SCAN on this structure."]}, "run_times": {"this_property": ["HSE06 single point with band energies (12 atoms, 45 k-points, bands at 6 k-points): 26 s on 16 vCPUs (Intel Xeon).", "r²SCAN single point, 2 runs (12 atoms): 13 s (3×3×3 k-mesh) and 30 s (100 k-points) on 4 vCPUs (Intel Xeon).", "r²SCAN single point with band energies, 2 runs (12 atoms, 3×3×3 k-mesh): 8 s (bands at 48 k-points) and 9 s (bands at 78 k-points) on 16 vCPUs (Intel Xeon).", "r²SCAN single point with band energies (12 atoms, 3×3×3 k-mesh, bands at 17 k-points): 19 s on 4 vCPUs (Intel Xeon).", "r²SCAN+SOC single point with band energies (12 atoms, 3×3×3 k-mesh, with a search for the band edges over many further k-points): 26 s on 16 vCPUs (Intel Xeon).", "Together these used 23 vCPU-minutes.", "Of these, the runs added for a study of the band edges with spin–orbit coupling (methods run: r²SCAN, r²SCAN+SOC) used 16 vCPU-minutes.", "A calculation may also rest on runs that weren't added for it."]}}